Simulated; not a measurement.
{"formula": "BaLa2In2O7", "space_group": "P4_2/mnm", "property": "point defect", "of": {"defect": "La vacancy"}, "method": {"name": "HSE06 supercell at one k-point, with the atoms held where r²SCAN left them after a search in PBEsol, and corrected for its size", "program": "VASP 6.6.1, with our DFT code for the band gap and the permittivities, and pydefect 0.10.1 for the correction", "known_error": "This sort of defect wasn't checked systematically, but donors' levels deeper than 0.1 eV were 0.3 eV from measured ones on average, and anion vacancies' 0.5 eV; it binds localised holes less deeply than our study in r²SCAN, by up to 2 eV in the widest gaps."}, "notes": ["VASP then ran HSE06 on six of the defect's structures and on the perfect cell, with the atoms held. Those are the states that were stable in r²SCAN or might become so, and the hybrid hasn't tested any other charge. The valence-band top is the perfect cell's highest level, moved by r²SCAN's step from its k-point to the true top, and the gap of 4.1 eV is HSE06's by our DFT code.", "Only the nearest neighbours are listed, so longer bonds may be left out.", "The remaining notes are on the crystal's structure and ground state.", "The gap in r²SCAN is typically 20 to 30% too narrow, by our tests."], "caution": "Some of these results are doubtful; see the notes after them.", "values": {"host_band_gap_eV": 4.08, "stable_charges": null, "transition_levels": [{"charges": "+3/+1", "above_valence_band_eV": null, "below_conduction_band_eV": null}, {"charges": "+1/0", "above_valence_band_eV": 0.55, "below_conduction_band_eV": 3.54}, {"charges": "0/-3", "above_valence_band_eV": null, "below_conduction_band_eV": null}]}, "structure": {"cell": {"a": 5.942, "c": 20.798}, "sites": [["Ba", "4f", 0.2421, 0.2421, 0], ["La", "8j", 0.2257, 0.2257, 0.1846], ["In", "8j", 0.2424, 0.2424, 0.3989], ["O", "4e", 0, 0, 0.0914], ["O", "4e", 0, 0, 0.3679], ["O", "4g", 0.2969, 0.7031, 0], ["O", "8h", 0, 0.5, 0.1131], ["O", "8j", 0.3136, 0.3136, 0.29]], "relaxed_in": "r²SCAN", "starting_structure": "a measured one from the Crystallography Open Database"}, "ground_state": {"method": "r²SCAN", "program": "our DFT code", "energy_above_hull_meV_per_atom": 0, "magnetic_order": "none"}, "notes_on_the_results": {"notes": ["Charges from +3 to −3 were calculated, in a supercell of 96 atoms whose images lie 8.4 Å apart. There, at one mean-value k-point, away from Γ, VASP relaxed 54 defect structures with PBEsol, and then, with r²SCAN, the best at each charge that the defect held. A relaxation stops, often at its first step in the second functional, once it is predicted to gain under 4 meV more in the first or 8 meV in the second, and that gain is counted. One that runs out of steps may have up to 50 meV left. The size correction (after Kumagai and Oba) uses a static permittivity of 22.", "The study in r²SCAN has these doubts. At a charge of +3, but for the move of the valence-band top to HSE06's, holes are bound hardly more deeply than in the perfect crystal, if at all, and may lie on the host. So that charge isn't counted. The closed shell at a charge of −1 came out unstable beside a stable open one, from whose structure it wasn't started. So a lower form or spin of it may have been missed, and its energy and levels aren't settled. With the Fermi level at the valence-band top, In on La's site and a distant vacancy of In together cost 0.6 eV less, so there this vacancy may turn into such a pair. By this method a hole also traps itself in the perfect crystal, by 0.32 eV, so no more than the rest of its depth binds it to the defect. Whether a charge more positive than +1 is stable isn't known, since that turns on an energy that this method can't give. The hybrid ran only on its structures, so a level beside a charge of +3 and −1 isn't settled here either.", "As the Fermi level rises through the gap, the defect's charge seems to go from +3 to +1, then 0, then −3. (+3/+1) isn't settled, and came out 0.07 eV above the valence-band top and 4.01 eV below the conduction-band bottom. It takes more than one electron at once, and there the charge +2 lies at most 0.07 eV higher (which is what a free hole adds to the charge of +1), so the size of any negative U isn't known. (+1/0) lies 0.55 eV above the valence-band top and 3.54 eV below the conduction-band bottom. (0/−3) isn't settled, and came out 1.06 eV above the valence-band top and 3.02 eV below the conduction-band bottom. It takes more than one electron at once (negative U), and there the charge −1 lies 0.38 eV higher and −2 lies 0.42 eV higher.", "Counting from the valence-band top, the study from r²SCAN's energies, in the same gap, has (+3/+1) at 0.09 eV; (+1/0) at 0.38 eV; (0/−2) at 0.93 eV; (−2/−3) at 0.99 eV. That study's energy at a charge of −2 isn't plain r²SCAN's, whose self-interaction tends to spread a carrier. The trapped hole's energy is taken from its orbital, as calculated in the same structure without that carrier. Not all of that study's levels are settled.", "At a charge of −3, its 7 nearest O (at first 2.31 to 2.71 Å away) move by 0.1 to 0.6 Å outwards. At a charge of 0, with one unpaired electron and 93% of the atoms' spin on two O, one O atom nearby moves 2.0 Å, and then has 1 O at 1.37 Å. At a charge of +1, one O atom nearby moves 3.2 Å, into the empty site, and then has 1 O at 1.45 Å, while one other O atom moves 1.8 Å towards the site, and 3 atoms have between them formed 2 O–O bonds of 1.46 Å. At a charge of +3, one O atom nearby moves 2.0 Å, and then has 1 O at 1.38 Å, while 2 other O atoms move 1.1 to 1.6 Å, and 4 atoms have between them formed 2 O–O bonds of 1.39 Å.", "At a charge of 0, HSE06 leaves a force of 1.8 eV/Å, net of any in the perfect cell, on an atom, so that state might gain up to some tenths of an eV by relaxing. With self-interaction taken out, the study in r²SCAN traps a hole 0.99 eV from the valence-band top, at a charge of −2. Methods can differ by half an eV or more on such a carrier, even on one structure.", "At a charge of +1 at least one starting structure didn't settle, or rearranged the whole cell, and is left out. At a charge of −1 or above, the vacancy's holes can bond the anions around it in many ways. So further starting structures brought those anions together, or moved one towards the empty site. The most promising new structures, if any, were also relaxed in r²SCAN, and count where it finds them clearly lower. A still lower one isn't ruled out. That near the valence-band top, and at so high a charge, (+3/+1) may not lie in the gap at all, given the error of the correction for the cell's size. Not every starting structure settled in the search for a distortion that traps a hole at a charge of −3, so a lower state at a charge of −2 may have been missed.", "In the study in r²SCAN, the last hole at a charge of +1 is bound hardly more deeply, if at all, than one that traps itself in the perfect crystal, which gains 0.32 eV with its self-interaction avoided. So it may belong or pass to the host, and that charge may not be stable. HSE06 often makes so wide a gap too narrow, by a few tenths of an eV or, in the widest, by over 2 eV, so levels may lie further from one edge or both than is given, and one just inside the true gap may be missed."]}, "run_times": {"this_property": ["Our DFT code, r²SCAN single point (48 atoms, 16 k-points): 24 s on 4 vCPUs (AMD EPYC).", "Our DFT code, HSE06 single point with band energies (48 atoms, 16 k-points, bands at 1 k-point): 5.1 min on 32 vCPUs (AMD EPYC).", "Our DFT code, r²SCAN single point with band energies (48 atoms, 36 k-points, bands at 4 k-points): 16 s on 16 vCPUs (AMD EPYC).", "Our DFT code, r²SCAN DFPT Γ-point phonons, permittivity and Born charges with their ground state (48 atoms, 16 k-points, further k-points of its own for the field's response): 3.8 min on 16 vCPUs (AMD EPYC).", "pydefect, finite-size charge corrections, 77 runs: 2 to 5 s each on 4 vCPUs, summing to 3.4 min.", "Its runs, timed or not, include those on the perfect crystal, and the semilocal search for the defect's structures."]}}